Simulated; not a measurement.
{"formula": "CaV2O6", "space_group": "C2/m", "property": "point defect", "of": {"defect": "Nd on Ca's site"}, "method": {"name": "r²SCAN supercell at one k-point, searched from several starting structures in PBEsol, corrected for its size, and set against HSE06's band edges, with the 4f electrons of Nd held in the core, as many as Nd³⁺ has", "program": "VASP 6.6.1, with our DFT code for the band edges and the permittivity, our DFT code for the search for higher spins, and pydefect 0.10.1 for the correction", "known_error": "This sort of defect wasn't checked systematically, but donors' levels deeper than 0.1 eV were 0.4 eV from measured ones on average, and anion vacancies' 0.6 eV; any level at which the 4f shell of Nd gains or loses an electron is missing, and so is any charge that needs one; formation energies were 0.5 eV off for Schottky and Frenkel pairs, nearly all in halides, and a like calculation of neutral oxygen vacancies was 0.8 eV off."}, "notes": ["Charges from +1 to −1 were calculated, in a supercell of 54 atoms whose images lie 9.5 Å apart. There, at one mean-value k-point, away from Γ, VASP relaxed eight defect structures with PBEsol, and then, with r²SCAN, the best at each charge that the defect held. A relaxation stops, often at its first step in the second functional, once it is predicted to gain under 4 meV more in the first or 8 meV in the second, and that gain is counted. One that runs out of steps may have up to 50 meV left. The size correction (after Kumagai and Oba) uses a static permittivity of 7.4 to 17.5 by axis.", "The 4f electrons of Nd are held in the core, so any band edge, level or trapping that they would bring is left out.", "Only the nearest neighbours are listed, so longer bonds may be left out. In such a compound of V, HSE06's gap may be too wide as well as too narrow, and the levels' depths err with it. The edges' error also passes into the formation energies of charged states, and of those with a shallow or localised carrier.", "The remaining notes are on the crystal's structure and ground state.", "In our tests on thirteen oxides of pentavalent V, the gap in r²SCAN was from 13% narrower than the measured one to 30% wider, and more often wider."], "caution": "Some of these results are doubtful; see the notes after them.", "structure": {"cell": {"a": 10.114, "b": 3.636, "c": 7.131, "beta": 103.5}, "sites": [["Ca", "2a", 0, 0, 0], ["V", "4i", 0.2362, 0, 0.6712], ["O", "4i", 0.0902, 0, 0.7284], ["O", "4i", 0.246, 0, 0.3964], ["O", "4i", 0.3601, 0, 0.874]], "relaxed_in": "r²SCAN", "starting_structure": "a calculated one from the Materials Project"}, "values": {"host_band_gap_eV": 4.51, "stable_charges": [1, 0], "further_charges_may_be_stable": true, "transition_levels": [{"charges": "+1/0", "above_valence_band_eV": 3.44, "below_conduction_band_eV": 1.07}], "formation_energy_with_fermi_level_at_valence_band_top_eV": {"+1": -2.35, "0": 1.08}, "formation_energy_with_fermi_level_in_mid_gap_eV": -0.1, "growth_for_these_energies": {"favours_the_defect": "most", "chemical_potentials_from_elements_at_0_K_eV": {"Nd": -8.21, "Ca": -6.13}, "in_equilibrium_with": ["solid Ca₂V₂O₇ from the Materials Project", "solid V₆O₁₃ from the Materials Project", "solid NdVO₄ from the Materials Project"]}, "unpaired_electrons_outside_4f_shells": {"+1": 0, "0": 1}, "capture_of_a_carrier": {"charge_before": 0, "captures": "hole", "zero_phonon_line_eV": 3.44, "relaxation_energy_eV": 0.36, "mean_phonon_energy_meV": 98, "huang_rhys_factor": null, "classical_barrier_to_nonradiative_capture_eV": null, "emission_peak_if_radiative_eV": 3.08, "emission_width_at_300_K_eV": 0.45}}, "ground_state": {"method": "r²SCAN", "program": "our DFT code", "energy_above_hull_meV_per_atom": 0, "magnetic_order": "none"}, "notes_on_the_results": {"notes": ["Aligned by the mean electrostatic potential, HSE06's valence-band top lies 0.72 eV below r²SCAN's, and its conduction-band bottom 0.63 eV above r²SCAN's, whose gap is 3.16 eV with the supercell's settings. Unless it is said below, a deep level stays put while those edges move, so its depth changes by that edge's shift.", "At a charge of +1, it has 6 O at 2.37 Å, where Ca had 6 O at 2.34 Å. At a charge of 0, with one unpaired electron and 75% of the atoms' spin on four V, it has 6 O at 2.37 Å, where Ca had 6 O at 2.34 Å.", "Where a closed shell's last filled and first empty orbitals lay close in energy and were at least partly localised, our DFT code relaxed it in r²SCAN both without spin and as a triplet. For the charge of −1, where they lay 0.02 eV apart, the triplet was then relaxed in VASP too, and there it lies 0.87 eV lower than the closed shell once the spread carriers have moved with the band edges (0.24 eV lower before), and so takes its place. No state with opposed spins and no net moment was sought.", "At a charge of 0 the defect can capture a hole from the valence-band top, which frees 3.44 eV. The atoms then move, by 0.5 amu^½ Å in mass-weighted distance, and give 0.36 eV to phonons, so the emission peaks at 3.08 eV. Of that relaxation, 0.28 eV is the correction for the cell's size, mostly for the ions' polarisation beyond it. The motion and its forces are only those within the cell. By the forces that set off that motion, the phonons' mean energy is 98 meV. That makes the band 0.44 eV wide at half its height in the cold, and 0.45 eV at 300 K. The classical barrier to capture and the Huang–Rhys factor are too sensitive to the small forces that were left on the initial structure to be given. Any error in HSE06's gap passes into these energies. Stiff modes rule the phonons' mean energy, so a Huang–Rhys factor made from it would be a lower bound. This isn't the light of a transition within Nd's own d or f shells, which wasn't calculated. The hole is taken from its band's edge, though by this method it first traps itself in this crystal, by 0.50 eV, which would lower the zero-phonon line by as much. In our tests in GaN, this method's emission peaks were 0.15 to 0.9 eV too low.", "These further numbers aren't settled. A state at a charge of −1 isn't counted, since a carrier is too loosely held for this method to be trusted on its energy. If it is counted, then by r²SCAN's own states, at +1, 0 and −1, (0/−1) lies 0.10 eV below the conduction-band bottom. A carrier in a wide orbital is counted from its band edge there, and moves with it from r²SCAN to HSE06. The energy of so spread an electron depends on the cell. At its one k-point, the perfect crystal's lowest empty level lies 0.00 eV above the conduction-band bottom.", "O₂ is taken as no richer than at 1000 K and 1 bar, and all else is at 0 K. With the Fermi level less than 2.35 eV above the valence-band top its energy is below zero, so it would form until it had pushed the Fermi level back.", "The remaining notes are on the crystal's structure and ground state.", "Only estimates put some other structures of this formula higher, so one may still be lower. They rest partly on stored DFT results in our DFT code's r²SCAN and our DFT code's r²SCAN+rVV10, shifted by a fit to the scale of our DFT code's r²SCAN, and partly on a structure that a learned potential relaxed, and DFT didn't."]}, "run_times": {"this_property": ["Our DFT code, r²SCAN single point (9 atoms, 100 k-points): 4 s on 4 vCPUs (AMD EPYC 9R45).", "Our DFT code, HSE06 single point with band energies (9 atoms, 50 k-points, bands at 4 k-points): 35 s on 16 vCPUs (AMD EPYC).", "Our DFT code, r²SCAN single point with band energies (9 atoms, 162 k-points, bands at 4 k-points): 9 s on 4 vCPUs (AMD EPYC).", "Our DFT code, r²SCAN DFPT Γ-point phonons, permittivity and Born charges with their ground state (9 atoms, 100 k-points, 100-point k-mesh for the density and further k-points of its own for the field's response): 62 s on 4 vCPUs (Intel Xeon Platinum 8488C).", "pydefect, finite-size charge corrections, 12 runs: 2 to 4 s each on 4 vCPUs (AMD EPYC), summing to 29 s.", "Our DFT code, r²SCAN relaxation of a supercell's atoms, to compare its spins, 2 runs (54 atoms, 1 k-point, 3 steps): 48 s and 2.3 min (spin-polarised) on 4 vCPUs (Intel Xeon).", "Its runs, timed or not, include those on the perfect crystal, and any on an element, but not those behind its hull of competing phases."]}}